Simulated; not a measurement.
{"formula": "Rb2Pd2US4", "space_group": "C2/m", "property": "Bader charges", "method": {"name": "r²SCAN, with Bader's analysis of the density", "program": "our DFT code", "known_error": "In our tests on over 100 crystals, our DFT code's and VASP's mean charges of an element differed by 0.01 e in the median, and by about 0.3 e at most, in perchlorates, where our DFT code's match a calculation with all the electrons."}, "notes": ["Sites are numbered by element in the order of the structure's list, and are given only where an element's atoms differ by 0.05 e or more.", "A Bader charge is not an oxidation state: in a salt it's usually smaller, and in an alloy it also counts how the atoms share the space.", "Our own script averages the atoms' charges, and gives any maximum of the density on a bond between two like atoms of a non-metal or metalloid to those atoms.", "Electrons between the atoms, as in an electride, count as an atom's unless the density has a maximum there.", "The values leave out spin–orbit coupling.", "The remaining notes are on the crystal's structure and ground state.", "A partly filled 5f shell has several states in r²SCAN, and a calculation can end in one that is up to 0.1 eV per atom above the lowest, with another gap and another ranking of the magnetic orders. In our tests, r²SCAN's volumes for metals with moments on uranium ran from 4% too small to 7% too large.", "DFT can miss strong correlation in the 5f bands of uranium, so the real states at the Fermi level may be quite different.", "r²SCAN can give a metal moments that are too large, or that the real one lacks, and can choose the wrong order."], "caution": "The crystal's structure or ground state is in some doubt; see the notes after the results.", "structure": {"cell": {"a": 14.662, "b": 4.013, "c": 7.833, "beta": 109.26}, "sites": [["Rb", "4i", 0.1355, 0, 0.5692], ["Pd", "4i", 0.3127, 0, -0.0102], ["U", "2a", 0, 0, 0], ["S", "4i", 0.188, 0, 0.1755], ["S", "4i", 0.4836, 0, 0.2216]], "relaxed_in": "r²SCAN", "starting_structure": "a calculated one from the Alexandria database"}, "values": {"mean_charges_e": {"Rb": 0.8, "Pd": 0.09, "U": 2.08, "S": -0.97}, "charges_of_unlike_sites_e": {"S1": -0.84, "S2": -1.1}, "mean_basin_volumes_Å3": {"Rb": 27.1, "Pd": 18.5, "U": 18.6, "S": 26.9}}, "ground_state": {"method": "r²SCAN", "program": "our DFT code", "energy_above_hull_meV_per_atom": 40, "magnetic_order": "antiferromagnetic"}, "notes_on_the_results": {"notes": ["The remaining notes are on the crystal's structure and ground state.", "The ground state's moments on uranium are the spins alone, without the orbital moments that spin–orbit coupling brings. The real moments on uranium, and their order, may be quite different, and in many such metals they vanish.", "Spin–orbit coupling takes the ground state's density of states at the Fermi level from 0.22 to 0.33 per eV per atom."]}, "run_times": {"this_property": ["Our DFT code, r²SCAN single point with Bader charges (18 atoms, 216 k-points, spin-polarised): 12 min on 16 vCPUs (Intel Xeon)."]}}